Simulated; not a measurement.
{"formula": "NbW7", "space_group": "P4/mmm", "property": "optical response and colour of a metal", "method": {"name": "r²SCAN", "program": "dft", "known_error": "In our tests on 21 metals, its reflectance near 633 nm missed the measured one by 4 percentage points in the median, but by 19 to 28 in copper, TiN and AuAl₂, and in an earlier test by 38 in VN."}, "notes": ["The spectrum is that of independent particles, without local fields or spin–orbit coupling. The free electrons' damping isn't calculated, but taken as 0.1 eV. The transitions between bands are smeared by 0.1 eV, and their lifetimes, which would smooth peaks and dips, are left out.", "A reflectance is a flat surface's at normal incidence, and the colour is that of its mirror reflection in daylight. They and ε are means over polarisations. The film is free-standing and has that mean ε, and the sunlight is AM1.5G. The sphere is far smaller than the wavelength, and a value for a range is a mean over photon energy.", "The lowest plasmon is taken as the first energy at which ε₁ rises through zero with an ε₂ under 2, or under 5 if that zero is sharp. The strongest peak of energy loss can lie far higher. Over 8 eV ε₁ often grazes zero, so the plasmon can be many eV wide, and another zero could have counted. Its energy hasn't been tested against measurement."], "structure": {"cell": {"a": 4.498, "c": 6.373}, "sites": [["Nb", "1a", 0, 0, 0], ["W", "1b", 0, 0, 0.5], ["W", "1c", 0.5, 0.5, 0], ["W", "1d", 0.5, 0.5, 0.5], ["W", "4i", 0, 0.5, 0.2521]], "relaxed_in": "r²SCAN", "starting_structure": "a calculated one from the Open Quantum Materials Database"}, "values": {"unscreened_plasma_energy_of_free_electrons_eV": 6.37, "least_unscreened_plasma_energy_over_polarisations_eV": 6.31, "polarisation_of_plasmon_and_onset": "none, as they are those of the mean ε", "lowest_plasmon_eV": 15.48, "interband_onset_eV": null, "reflectance_percent": {"450 nm": 52, "550 nm": 55, "633 nm": 58, "650 nm": 58}, "permittivity_at_633_nm": {"ε1": -0.38, "ε2": 26}, "interband_ε2": {"0.5 eV": 39, "0.75 eV": 24, "1 eV": 24, "1.25 eV": 29, "1.5 eV": 29, "2 eV": 25, "3 eV": 20, "5 eV": 21}, "plasmonic_quality_−ε1/ε2_at_633_nm": 0.01, "colour_CIELAB": {"L*": 79, "a*": 1, "b*": 3, "C*": 3}, "sunlight_absorbed_by_an_opaque_piece_percent": 38, "daylight_through_a_10_nm_film_percent": 19, "width_of_hyperbolic_range_eV": 0.0, "absorption_of_a_small_sphere_in_water_um2_per_um3": {"400 to 700 nm": 11, "700 to 1350 nm": 4.6}, "mean_interband_ε2_from_800_to_2500_nm": 27}, "ground_state": {"method": "r²SCAN", "program": "dft", "energy_above_hull_meV_per_atom": 2, "magnetic_order": "none"}, "notes_on_the_results": {"notes": ["The DFT code found the electrons' ground state again for the spectrum, with its own PAW datasets, at the structure that an earlier build had relaxed. Since the spectrum nears the absorption edge of a shell in those datasets' cores, the DFT code then generated new datasets on the fly, with more valence electrons, and repeated the SCF. The spectrum is from those. The spectrum's ε₁ includes, at each photon energy, the part from the empty bands above those that are summed, and from the atoms' cores where their datasets allow that.", "The free electrons' plasma energy is 6.37 eV (6.4 across c and 6.3 along c). The mean ε₁ first rises through zero at 2.04 eV, but with an ε₂ of 24 that is too damped to count as a plasmon. The lowest zero that is sharp, or has little loss, is the plasmon at 15.48 eV.", "Up to 8 eV, the mean ε₂ of the transitions between bands has local peaks of 30 at 1.4 eV and 26 at 5.4 eV. It is already over 1 at 0.3 eV, the lowest energy that is looked at, so no onset is given. A clear window, in which it stays under 1 just above the plasmon, is looked for only where the plasmon lies under 5 eV.", "At 633 nm, by axis, ε is −0.67 + 26i across c and 0.19 + 26i along c.", "The absorption of a small sphere of it in water has no strong, clear peak between 0.5 and 5 eV, but rises to 22 μm² per μm³ by 5 eV. The sphere's plasmon needs ε₁ near −3.5 and a small ε₂.", "From 1.91 eV to 2.06 eV, ε₁ is negative for one polarisation and positive for another. But to count as hyperbolic it has to be larger in size than ε₂ in both, and no such range is 0.05 eV wide. Within that stretch it comes nearest at 2.02 eV, where ε is −0.41 + 25i across c and 0.40 + 25i along c."]}, "run_times": {"this_property": ["r²SCAN single point with independent-particle optics (8 atoms, 490 k-points, 80 empty bands, k·p interpolation between 245 of the k-points): 47 s on 16 vCPUs (Intel Xeon)."]}}